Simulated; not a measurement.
{"formula": "ZrNiGa", "space_group": "P-62m", "property": "phonon spectrum", "method": {"name": "harmonic phonons by finite displacements in r²SCAN", "program": "Our DFT code for the forces and phonopy 4.13 for the interpolation, with our own scripts for the force constants and sums", "known_error": "In our tests of r²SCAN, 11 of 136 crystals with a measured structure had an imaginary mode, and in 7 crystals whose lowest mode was at 20i to 73i cm⁻¹, VASP's lay within 9 cm⁻¹ of it."}, "notes": ["The force constants are from frozen waves at 6 distinct wavevectors, on a superlattice that is at least 13 Å across.", "The electrons are smeared by 0.15 eV, which weakens any anomaly that comes from the Fermi surface.", "The zone's boundary is listed only where a wave doubles the cell.", "In a metal an imaginary mode can depend on the functional: in our test on a compound without moments, one of about 70i cm⁻¹ in r²SCAN was a real 75 in PBEsol.", "The k-points can move a metal's low modes far: in our tests a denser mesh raised one by half in one metal, and made a large imaginary one real in another.", "The dispersion's lines are in the reciprocal axes of the conventional cell, and run from Γ up to the wave that doubles the primitive cell. A point with * is interpolated, which is least sure for the lowest branches, and can make a real mode imaginary.", "A negative frequency is an imaginary one."], "caution": "Some of these results are doubtful; see the notes after them.", "values": {"has_imaginary_modes": true, "most_imaginary_frequency_cm-1": -49, "most_imaginary_at": "A", "highest_frequency_cm-1": 275, "optical_frequencies_at_gamma_cm-1": [126, 134, 138, 138, 140, 140, 157, 158, 158, 170, 170, 172, 184, 184, 195, 204, 204, 218, 218, 221, 231, 231, 233, 238], "frequencies_at_zone_boundary_cm-1": {"A": [-49, 94, 112, 112, 112, 134, 134, 138, 138, 160, 160, 172, 176, 177, 177, 183, 183, 187, 194, 202, 202, 220, 230, 230, 242, 242, 275], "L": [-31, 48, 80, 101, 132, 134, 140, 141, 144, 154, 156, 157, 163, 164, 183, 187, 193, 195, 200, 202, 216, 222, 226, 227, 238, 243, 266], "M": [86, 88, 91, 97, 117, 135, 138, 138, 142, 149, 152, 171, 173, 174, 174, 181, 183, 191, 194, 203, 209, 218, 224, 228, 237, 238, 245]}, "dispersion_cm-1": {"(ζ, 0, 0)": {"ζ = 0": [0, 0, 0, 126, 134, 138, 138, 140, 140, 157, 158, 158, 170, 170, 172, 184, 184, 195, 204, 204, 218, 218, 221, 231, 231, 233, 238], "ζ = 1/4*": [47, 50, 77, 115, 124, 126, 138, 141, 144, 151, 160, 164, 171, 173, 177, 184, 190, 192, 194, 200, 210, 218, 224, 231, 235, 238, 240], "ζ = 1/2": [86, 88, 91, 97, 117, 135, 138, 138, 142, 149, 152, 171, 173, 174, 174, 181, 183, 191, 194, 203, 209, 218, 224, 228, 237, 238, 245]}, "(ζ, ζ, 0)": {"ζ = 0": [0, 0, 0, 126, 134, 138, 138, 140, 140, 157, 158, 158, 170, 170, 172, 184, 184, 195, 204, 204, 218, 218, 221, 231, 231, 233, 238], "ζ = 1/3*": [94, 94, 99, 106, 107, 107, 144, 144, 152, 160, 161, 162, 162, 172, 172, 187, 187, 187, 187, 201, 209, 218, 218, 235, 237, 243, 243], "ζ = 1/2": [86, 88, 91, 97, 117, 135, 138, 138, 142, 149, 152, 171, 173, 174, 174, 181, 183, 191, 194, 203, 209, 218, 224, 228, 237, 238, 245]}, "(0, 0, ζ)": {"ζ = 0": [0, 0, 0, 126, 134, 138, 138, 140, 140, 157, 158, 158, 170, 170, 172, 184, 184, 195, 204, 204, 218, 218, 221, 231, 231, 233, 238], "ζ = 1/4": [84, 84, 87, 114, 123, 123, 130, 139, 139, 148, 157, 157, 164, 177, 177, 191, 191, 194, 212, 212, 218, 218, 218, 222, 233, 233, 258], "ζ = 1/2": [-49, 94, 112, 112, 112, 134, 134, 138, 138, 160, 160, 172, 176, 177, 177, 183, 183, 187, 194, 202, 202, 220, 230, 230, 242, 242, 275]}}, "density_of_states": {"bin_width_cm-1": 20, "percent_of_modes": [0, 1, 2, 3, 4, 6, 10, 14, 14, 14, 14, 13, 3, 1], "percent_imaginary": 0.5}, "mean_frequency_cm-1": null, "zero_point_energy_meV_per_atom": null, "vibrational_entropy_J_per_K_mol_atoms": null, "isochoric_heat_capacity_J_per_K_mol_atoms": null}, "structure": {"cell": {"a": 6.851, "c": 3.441}, "sites": [["Zr", "3f", 0.4032, 0, 0], ["Ni", "1a", 0, 0, 0], ["Ni", "2d", "1/3", "2/3", 0.5], ["Ga", "3g", 0.7415, 0, 0.5]], "relaxed_in": "r²SCAN", "starting_structure": "a calculated one from the Materials Project"}, "ground_state": {"method": "r²SCAN", "program": "our DFT code", "energy_above_hull_meV_per_atom": 0, "magnetic_order": "none"}, "notes_on_the_results": {"notes": ["The imaginary modes weren't calculated again with more k-points, although too few can make one where the bands are steep.", "There are imaginary modes at 2 of the 6 wavevectors that were calculated. The lowest calculated mode is 49i cm⁻¹ at A. It has 74% of its kinetic energy on Ni and 26% on Zr. Ni moves furthest. So the crystal, as calculated, would distort at 0 K, unless zero-point motion prevents it. Heat can make such a structure stable, which harmonic phonons can't show.", "The sums over the modes don't count as values, since they need every mode to be real. With every imaginary mode, which is 0.5% of all, taken as a real one of the same size, the sums over the zone give a mean frequency of 169 cm⁻¹, a zero-point energy of 31.5 meV per atom, and at 298 K an entropy of 32.3 and a heat capacity of 23.5 J/(K·mol of atoms)."]}, "run_times": {"this_property": ["Our DFT code, r²SCAN single point (9 atoms, 1,024 k-points): 30 s on 4 vCPUs (AMD EPYC).", "Our DFT code, r²SCAN single point, 39 runs: from 35 s (9 atoms, 1,024 k-points) to 4.5 min (36 atoms, 256 k-points) on 16 vCPUs, summing to 72 min.", "phonopy, phonon spectrum and thermal properties from given force constants (9 atoms): 1 s on 4 vCPUs (AMD EPYC).", "phonopy, phonon density of states from given force constants (9 atoms): 1 s on 4 vCPUs (AMD EPYC).", "phonopy, phonon dispersion from given force constants (9 atoms): 1 s on 4 vCPUs (AMD EPYC).", "Together these used 19 vCPU-hours."]}}